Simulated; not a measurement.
{"formula": "LiBaTmCl6", "space_group": "P-31c", "property": "band gap", "method": {"name": "HSE06, without phonons or spin–orbit coupling", "program": "our DFT code"}, "notes": ["HSE06's band edges were sought on its k-mesh, at points where the ground state's bands lie at or near their edges, and where its own levels pointed to a narrower gap. So a place that symmetry doesn't fix is usually taken from those bands, and is only rough.", "Real 4f levels can lie within the gap, and absorb light below it.", "Coordinates of k are in the reciprocal axes of the conventional cell.", "The remaining notes are on the crystal's structure and ground state.", "Tm is calculated as trivalent, with its 4f electrons held in the core, so their moment and levels are left out. Its PAW file is pslibrary's, regenerated with an added f projector that was set by agreement with VASP.", "Tm's empty 4f level may really lie below the conduction band, and narrow the gap."], "structure": {"cell": {"a": 6.663, "c": 13.189}, "sites": [["Li", "2c", "1/3", "2/3", 0.25], ["Ba", "2b", 0, 0, 0], ["Tm", "2d", "2/3", "1/3", 0.25], ["Cl", "12i", -0.0034, 0.3685, 0.6378]], "relaxed_in": "r²SCAN+rVV10", "starting_structure": "a calculated one from the Alexandria database"}, "values": {"band_gap_eV": 6.93, "gap_type": "indirect, but nearly direct", "valence_top_at": "near k = (0.22, 0.16, 0.06)", "conduction_bottom_at": "M", "least_direct_gap_eV": 6.94, "least_direct_gap_at": "M"}, "ground_state": {"method": "r²SCAN+rVV10", "program": "our DFT code", "energy_above_hull_meV_per_atom": 36, "band_gap_eV": 6.03, "magnetic_order_without_4f_moments": "none"}, "notes_on_the_results": {"notes": ["At their nearest, the two edges' k-points lie 0.26 Å⁻¹ apart."], "on_the_method": {"known_error": "In our tests on 19 halides to which it gave over 6 eV, HSE06 was 2 eV narrower than the measured gap on average."}}, "run_times": {"this_property": ["Our DFT code, HSE06 single point with band energies (18 atoms, 12 k-points, bands at 5 k-points): 97 s on 16 vCPUs (AMD EPYC)."]}}